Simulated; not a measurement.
{"material": "amorphous Hf₀.₉La₀.₁O₁.₆₇N₀.₁₉ on GaN", "family": "amorphous insulators on GaN and silicon carbide", "design": {"channel": "GaN", "host": "Hf", "guest": "La", "share": 0.1, "nitrogen": 0.1}, "what": "one cell of amorphous Hf₀.₉La₀.₁O₁.₆₇N₀.₁₉", "formula": "Hf32La3N7O58", "method": "Quenched from the melt with the learned potential PET-MAD, which also gave the vibrations, and relaxed with its cell in r²SCAN (our DFT code). The gap with vibrations is from one snapshot, so its difference from the gap at rest is noisy. A gap is at Γ. It passes over one filled level for every 20 anions, and up to as many empty ones that are spread over fewer than ten atoms. The optical permittivity is from r²SCAN in VASP.", "check_against_measurements": {"summary": "Barriers for holes were compared with 18 photoemission values from three groups, mostly of simple oxides on GaN. A change of insulator within one group's values was 0.63 eV off, against 1.03 eV for predicting no change, but among the metal oxides alone it was hardly better than predicting no change. Barriers for electrons failed the same check (1.6 eV off, no better than no change), and oxynitrides, the interface's own dipole and the other properties are unchecked.", "properties": {"barrier for holes": {"bar": "missed, with an error in a change of 0.63 eV, where 0.5 was allowed and predicting no change gives 1.03", "least_change_taken_as_resolved": "0.65 eV"}}, "failed": {"barrier for electrons": "an error in a change of 1.63 eV, against a bar of 0.50 and 1.60 for predicting no change"}}, "known_limit": "Against 12 measured cases on GaN and SiC, ten of this method's conduction edges were within about 0.8 eV, as often high as low. MgO's was about 3 eV too low, and that of an oxide of Al and Ti 1.5 eV too high. So a change in the barrier for electrons between insulators was no better than predicting none.", "caveats": ["By our own rule, a cell is partly crystallised if its cations' strongest Bragg peak is over half a perfect crystal's. Glassy ones have 0.15 to 0.4 of it, and some lie between.", "The hybrid's gaps of these glasses can miss those of real films by about 2 eV either way. Silica's is 9.9 eV against a measured 8.9 (Afanas'ev and Stesmans, 2000), and MgO's barriers on GaN are 2.3 eV for holes and 0.1 for electrons, against a measured 1.2 and 2.8 (Supardan and colleagues, 2019)."], "quench_ps": 13.8, "partly_crystallised": false, "density_g_cm3": 8.726, "optical_permittivity_zz": 4.378, "gap_ev": {"r2scan": 3.709, "hse06": 4.592, "dielectric_dependent_pbe0": 5.161, "dielectric_dependent_pbe0_with_vibrations": 5.137}, "cations": {"Hf": {"anions_around": 6.156, "median_bond_angstrom": 2.117}, "La": {"anions_around": 6.667, "median_bond_angstrom": 2.492}}, "largest_force_left_ev_angstrom": 0.037, "structure_from_learned_potential": {"lattice_angstrom": [[11.097, 0.0, 0.0], [0.0, 11.097, 0.0], [0.0, 0.0, 11.097]], "sites_fractional": [["O", 0.1173, 0.2239, 0.8184], ["Hf", 0.703, 0.9451, 0.9852], ["N", 0.4888, 0.1986, 0.7264], ["O", 0.811, 0.5156, 0.8023], ["Hf", 0.2948, 0.2576, 0.4334], ["Hf", 0.3463, 0.6751, 0.3833], ["N", 0.3169, 0.6888, 0.2017], ["Hf", 0.3823, 0.9764, 0.4023], ["O", 0.042, 0.8053, 0.3543], ["O", 0.4363, 0.3412, 0.5297], ["Hf", 0.9687, 0.1496, 0.9067], ["O", 0.9272, 0.3825, 0.2595], ["O", 0.4969, 0.9992, 0.5456], ["O", 0.2276, 0.4428, 0.7652], ["O", 0.0893, 0.7866, 0.0271], ["Hf", 0.3774, 0.3575, 0.7079], ["Hf", 0.0799, 0.3051, 0.1886], ["Hf", 0.0535, 0.7107, 0.5058], ["O", 0.586, 0.8047, 0.0863], ["Hf", 0.6147, 0.9194, 0.6553], ["O", 0.2914, 0.8305, 0.4752], ["O", 0.6943, 0.7131, 0.8981], ["La", 0.8419, 0.2093, 0.3658], ["Hf", 0.5358, 0.1317, 0.2226], ["N", 0.7203, 0.0843, 0.6355], ["O", 0.9634, 0.5716, 0.4179], ["O", 0.8704, 0.2784, 0.7887], ["O", 0.022, 0.6478, 0.18], ["O", 0.0545, 0.0173, 0.9927], ["La", 0.4712, 0.6743, 0.8282], ["O", 0.5416, 0.5556, 0.0235], ["O", 0.9712, 0.0959, 0.517], ["Hf", 0.1875, 0.6364, 0.0826], ["N", 0.1943, 0.2974, 0.5783], ["N", 0.6753, 0.3219, 0.9351], ["N", 0.6512, 0.031, 0.1295], ["O", 0.4783, 0.8288, 0.3369], ["O", 0.8116, 0.5186, 0.0797], ["O", 0.7432, 0.5506, 0.5845], ["Hf", 0.1111, 0.1442, 0.6491], ["Hf", 0.4097, 0.0519, 0.8021], ["Hf", 0.5235, 0.3755, 0.009], ["Hf", 0.8426, 0.4095, 0.6526], ["O", 0.2267, 0.0814, 0.4374], ["O", 0.259, 0.0525, 0.6857], ["O", 0.9553, 0.2809, 0.0345], ["Hf", 0.5851, 0.1855, 0.533], ["O", 0.5882, 0.9964, 0.837], ["Hf", 0.7911, 0.6871, 0.73], ["Hf", 0.0843, 0.4347, 0.487], ["O", 0.6157, 0.7388, 0.6862], ["O", 0.0354, 0.4616, 0.8994], ["O", 0.9626, 0.6951, 0.8283], ["O", 0.9332, 0.3351, 0.5137], ["O", 0.1856, 0.3593, 0.3359], ["O", 0.9858, 0.0362, 0.7535], ["O", 0.4094, 0.866, 0.7358], ["Hf", 0.0654, 0.997, 0.3793], ["Hf", 0.1886, 0.3588, 0.9316], ["O", 0.377, 0.3602, 0.906], ["O", 0.7618, 0.6867, 0.2369], ["O", 0.1803, 0.6931, 0.6491], ["Hf", 0.6871, 0.6528, 0.0621], ["O", 0.8986, 0.9685, 0.2922], ["O", 0.4447, 0.159, 0.3951], ["O", 0.8557, 0.8551, 0.0448], ["O", 0.171, 0.4519, 0.0956], ["Hf", 0.8918, 0.5596, 0.254], ["La", 0.7036, 0.886, 0.3135], ["O", 0.8145, 0.8765, 0.7726], ["O", 0.0169, 0.5162, 0.6397], ["O", 0.1974, 0.5844, 0.4447], ["O", 0.3519, 0.1112, 0.95], ["O", 0.187, 0.2186, 0.0685], ["Hf", 0.1104, 0.5894, 0.7883], ["O", 0.3246, 0.8821, 0.0115], ["O", 0.4871, 0.5805, 0.4322], ["Hf", 0.9952, 0.8396, 0.1738], ["O", 0.7344, 0.8835, 0.5199], ["Hf", 0.2384, 0.8644, 0.6613], ["O", 0.1502, 0.8628, 0.8105], ["O", 0.7974, 0.0864, 0.914], ["O", 0.5046, 0.2947, 0.1625], ["O", 0.0389, 0.164, 0.2885], ["O", 0.6765, 0.3254, 0.6554], ["Hf", 0.2378, 0.0335, 0.0694], ["Hf", 0.4212, 0.838, 0.1518], ["Hf", 0.8816, 0.9532, 0.6143], ["Hf", 0.9932, 0.8653, 0.8849], ["O", 0.9069, 0.757, 0.5982], ["Hf", 0.683, 0.1898, 0.7933], ["O", 0.137, 0.952, 0.2109], ["O", 0.6556, 0.1, 0.3693], ["O", 0.6577, 0.3346, 0.4338], ["O", 0.4852, 0.5013, 0.699], ["O", 0.0786, 0.9079, 0.5584], ["Hf", 0.8451, 0.404, 0.9424], ["O", 0.2492, 0.6251, 0.9139], ["Hf", 0.585, 0.4724, 0.5335], ["N", 0.3816, 0.0166, 0.2125]]}, "structure_after_r2scan": {"lattice_angstrom": [[10.752, -0.183, -0.306], [-0.183, 11.242, 0.168], [-0.306, 0.168, 11.277]], "sites_fractional": [["O", 0.1166, 0.2367, 0.8221], ["Hf", 0.6893, 0.9491, 0.9948], ["N", 0.4795, 0.199, 0.736], ["O", 0.8263, 0.5061, 0.786], ["Hf", 0.2957, 0.2491, 0.4375], ["Hf", 0.3515, 0.6862, 0.378], ["N", 0.3269, 0.6997, 0.1986], ["Hf", 0.3798, 0.9767, 0.3988], ["O", 0.0202, 0.7935, 0.3557], ["O", 0.4476, 0.3313, 0.5287], ["Hf", 0.9677, 0.1523, 0.9101], ["O", 0.9289, 0.3766, 0.2511], ["O", 0.4918, 0.0097, 0.5444], ["O", 0.2339, 0.455, 0.7681], ["O", 0.0758, 0.7771, 0.0309], ["Hf", 0.377, 0.3575, 0.7074], ["Hf", 0.0843, 0.3054, 0.187], ["Hf", 0.0435, 0.7021, 0.5103], ["O", 0.5647, 0.7948, 0.0209], ["Hf", 0.6051, 0.9275, 0.6664], ["O", 0.2876, 0.8334, 0.4709], ["O", 0.6956, 0.6651, 0.8791], ["La", 0.8516, 0.2165, 0.3747], ["Hf", 0.5385, 0.1259, 0.2274], ["N", 0.7166, 0.0919, 0.6464], ["O", 0.9596, 0.5514, 0.4188], ["O", 0.8695, 0.2795, 0.7924], ["O", 0.038, 0.6359, 0.1914], ["O", 0.0475, 0.0107, 0.9904], ["La", 0.4697, 0.6711, 0.8255], ["O", 0.5483, 0.5532, 0.0373], ["O", 0.9683, 0.0866, 0.5105], ["Hf", 0.1934, 0.6363, 0.0833], ["N", 0.2162, 0.3028, 0.586], ["N", 0.6783, 0.328, 0.93], ["N", 0.6164, 0.987, 0.1456], ["O", 0.4823, 0.8358, 0.3376], ["O", 0.8189, 0.523, 0.0723], ["O", 0.7423, 0.5524, 0.582], ["Hf", 0.0895, 0.1715, 0.6531], ["Hf", 0.3938, 0.0561, 0.8095], ["Hf", 0.5363, 0.3794, 0.0138], ["Hf", 0.8403, 0.403, 0.6468], ["O", 0.2272, 0.0763, 0.4354], ["O", 0.2367, 0.0629, 0.688], ["O", 0.9587, 0.2843, 0.031], ["Hf", 0.5926, 0.1879, 0.5329], ["O", 0.5824, 0.0032, 0.8428], ["Hf", 0.7863, 0.6778, 0.7223], ["Hf", 0.1045, 0.4402, 0.4984], ["O", 0.6074, 0.747, 0.6821], ["O", 0.0454, 0.4695, 0.9035], ["O", 0.9632, 0.6924, 0.8228], ["O", 0.9648, 0.3125, 0.5499], ["O", 0.1859, 0.3599, 0.3462], ["O", 0.9772, 0.0507, 0.7523], ["O", 0.4066, 0.8786, 0.7338], ["Hf", 0.0583, 0.9891, 0.3728], ["Hf", 0.1967, 0.3639, 0.9348], ["O", 0.3853, 0.3625, 0.9057], ["O", 0.7816, 0.6945, 0.2266], ["O", 0.1833, 0.7031, 0.6513], ["Hf", 0.6982, 0.6617, 0.0498], ["O", 0.8911, 0.962, 0.2758], ["O", 0.4475, 0.1651, 0.384], ["O", 0.8334, 0.8372, 0.0365], ["O", 0.1873, 0.4501, 0.0993], ["Hf", 0.8962, 0.5514, 0.2503], ["La", 0.709, 0.8712, 0.3342], ["O", 0.8157, 0.8702, 0.7721], ["O", 0.0232, 0.5267, 0.6328], ["O", 0.204, 0.5905, 0.4514], ["O", 0.3459, 0.1145, 0.9554], ["O", 0.1853, 0.2184, 0.0709], ["Hf", 0.1154, 0.5956, 0.788], ["O", 0.3136, 0.8914, 0.0167], ["O", 0.491, 0.5829, 0.4218], ["Hf", 0.9836, 0.8236, 0.1755], ["O", 0.7244, 0.8982, 0.5303], ["Hf", 0.2294, 0.878, 0.6534], ["O", 0.1401, 0.868, 0.8004], ["O", 0.7914, 0.091, 0.9317], ["O", 0.5402, 0.2861, 0.1612], ["O", 0.0425, 0.1612, 0.2853], ["O", 0.6668, 0.3274, 0.6608], ["Hf", 0.2319, 0.036, 0.0762], ["Hf", 0.4368, 0.8539, 0.1414], ["Hf", 0.8847, 0.9489, 0.6179], ["Hf", 0.9898, 0.8595, 0.8849], ["O", 0.8964, 0.7544, 0.592], ["Hf", 0.6752, 0.1934, 0.7993], ["O", 0.1279, 0.9408, 0.214], ["O", 0.6652, 0.1018, 0.3697], ["O", 0.6881, 0.3391, 0.4485], ["O", 0.4846, 0.5044, 0.6844], ["O", 0.0671, 0.8987, 0.5474], ["Hf", 0.8521, 0.4117, 0.9387], ["O", 0.2555, 0.6355, 0.9182], ["Hf", 0.5799, 0.4727, 0.532], ["N", 0.3743, 0.0194, 0.2138]]}, "run_times": ["r²SCAN and HSE06 on the channel's crystal in our DFT code (4 atoms): 11 s on 16 vCPUs (Intel Xeon).", "melt, quench and vibrations of the glass with PET-MAD, 6 runs (100 atoms): 1,601 to 2,308 s each on 4 vCPUs (AMD EPYC).", "r²SCAN relaxation of the glass in our DFT code, 6 runs (100 atoms): 247 to 992 s each on 16 vCPUs (Intel Xeon).", "levels of the glass in our DFT code, once with HSE06 and twice with dielectric-dependent PBE0, 6 runs (100 atoms): 444 to 2,434 s each on 16 vCPUs (AMD EPYC, Intel Xeon).", "melt and quench of the insulator on the channel with PET-MAD, 10 runs (282 atoms): 756 to 1,665 s each on 16 vCPUs (AMD EPYC, Intel Xeon).", "r²SCAN relaxation of the stack in our DFT code, 10 runs (372 atoms): 411 to 921 s each on 16 vCPUs (AMD EPYC, Intel Xeon)."]}